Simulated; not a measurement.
{"property": "formation energy and charge levels of a defect in a 2D semiconductor or insulator", "host": "monolayer PtSe₂ (1T)", "formula": "PtSe2", "defect": "an adatom of Ru", "symbol": "Ru_ad", "series": ["Adatoms on monolayer PtSe₂, with what is put in changing", "Monolayers with Ru as an adatom, with the host changing"], "method": "Plane-wave PAW DFT in our DFT code, on a free-standing monolayer that repeats only in its plane, with no symmetry and no vibrations. r²SCAN+rVV10 made 124 rough relaxations in a cell of 36 sites at one k-point, from different sites, remade bonds, random moves and net spins, and from the lowest neutral shapes among 120 relaxations in a learned potential. The search had no starts from the learned potential PET-MAD. In 3,051 other cases its starts gave a neutral form over 0.1 eV (4% of a typical gap) below the other first starts' in 1.0%, and such a form of another defect in 2.4%. That test covered only neutral states. r²SCAN+rVV10 relaxed the lowest few at each charge in the main cell of 75 sites at Γ, and HSE06, which has no dispersion here, relaxed the lowest few of those, and each charge's shape at the next. r²SCAN+rVV10 also tried HSE06's lowest. rev-vdW-DF2 relaxed only r²SCAN+rVV10's lowest, or failing that HSE06's. Each of these three functionals has its own lattice, which is held. Forces were brought under 0.025 eV/Å. The charges from −2 to +2 were tried. The screened hybrid is a single point on HSE06's structure. It is r²SCAN with a share of exact exchange that follows the sheet's calculated screening, from 6% at short range to 100% at long range. Spin–orbit coupling is only in the values that name it, which are single points with any moment along the normal. Each listed charge's lowest state in the main cell was tested by our DFT code's search for lower electronic states. A charged cell is corrected to a lone defect by our own form of the dielectric-slab correction (after Komsa and others, Phys. Rev. X 4, 031044), with r²SCAN+rVV10's static polarisabilities and the far atoms' potentials.", "lab_check_and_known_error": "This kind missed its lab check for levels, sites and ionisation energies, and passed it for the type of doping. The levels were measured by tunnelling in Mo and W dichalcogenides on substrates, while these sheets are free, and are themselves uncertain by 0.1 to 0.35 eV. With spin–orbit shifts added, HSE06's one-electron levels missed 21 measured depths by 0.30 eV on average (14% of the gap, against a mark of 10%), mostly by being shallower, and ordered 87% of clearly different pairs rightly. Its charge transition levels missed 12 by 0.29 eV (15%), the screened hybrid's by 0.27 (14%), and both ordered only 55% rightly. HSE06 had the measured type of doping in 24 of 26 cases, and the site, shape or spin in 10 of 14, some of them measured on thicker crystals, and two hosts' ionisation energies missed by 3% on average. Before doubtful measurements were set aside those were 25 of 29, 10 of 15 and, for three hosts, 6%. No formation energy was checked against a measurement. In r²SCAN+rVV10, and mostly in Mo and W dichalcogenides, a cell about twice as large moved formation energies and levels by 0.02 eV on average (under 1% of the mean energy or gap), though a shallow carrier's can move by 0.2. In that functional VASP repeated 49 formation energies to 0.02 eV on average (0.7% of their mean size), and 99 levels to under 0.01 eV (0.3% of the gap). In 59 cases from across this kind, a search with three times the starts found an HSE06 state that was over 0.1 eV lower (4% of a typical gap) at 10 of 195 charges, by up to 0.85 eV, though at none in a Mo or W dichalcogenide.", "definitions": "A defect counts as named while its guests stay near their sites and no other atom leaves its own by most of a bond. Other defects of the same atoms, such as swaps, weren't searched in full. Charge transition levels are thermodynamic, between the lowest shapes and spins found at each charge, and include the weakly screened energy of charging a sheet in vacuum. Of the band gaps, only the screened hybrid's and G₀W₀'s have that energy too, so a level just beyond another method's edge (a negative depth) can be inside a free sheet's gap. The screened hybrid's depths can be a few tenths of an eV too large, as its gap is mostly wider than G₀W₀'s and lacks spin–orbit coupling. A substrate or a dielectric would narrow the gap, and make donors and acceptors shallower. A carrier spreads over the cell if its mean weight on the outer half of the atoms is over 60% of that on all. A charge that is only such a carrier isn't counted, and a method that doesn't hold a charge has no value for its levels. A defect that is positive at mid-gap acts as a donor, and one that is negative as an acceptor, while a neutral one may still be a deep trap. There two charges are given where a level lies within 0.1 eV, and a neutral defect's spread carrier counts as given up. The screening length is 2π times the in-plane polarisability. One-electron levels are Kohn–Sham eigenvalues above that method's valence band, aligned by the far atoms with no charge correction. They're among the ten bands on either side of the last filled one, less those that spread over the cell. Without spin or spin–orbit coupling each holds two electrons. HSE06's solid reservoirs have r²SCAN+rVV10's cells, which are scaled to its own minimum unless they hold layers, chains or molecules. In a limit that is rich in one of the host's elements, the monolayer sets the other's, and no further compound is considered. A method in which the monolayer is unstable against its elements has no such limits. Heights count from the bent sheet, and nearest atoms are in Å from the defect's middle, with z along the normal. Moments are Hirshfeld's. A small v is a vacancy.", "notes": ["HSE06 suits metals poorly, so its formation energies that rest on metallic Pt are less sure, though the levels don't rest on that. In HSE06, r²SCAN+rVV10 and rev-vdW-DF2 that metal has a cohesion of about 4.9, 6.1 and 5.9 eV an atom.", "HSE06 suits metals poorly, so its formation energies that rest on metallic Ru are less sure, though the levels don't rest on that. In HSE06, r²SCAN+rVV10 and rev-vdW-DF2 that metal has a cohesion of about 5.3, 6.7 and 7.2 eV an atom.", "In HSE06 and r²SCAN+rVV10 neutral Ru_ad is metastable, since the same atoms are lower as another defect, which is described at the end. No barrier between them was calculated, and no other neutral value is of that form.", "Ru_ad(+2) has another spin within 0.05 eV in HSE06, so its spin is undecided.", "Ru_ad(+1) is counted, in r²SCAN+rVV10 and the runs that start from it, with a net spin of 1 μB and another shape. There: One Se lies 0.88 Å outwards and 0.69 Å sideways from a site of Se, with 1 Ru at 2.22 Å and 1 Pt at 2.49 Å. From it, that site's other neighbours are 2 Pt at 3.51 Å. One Ru lies 0.31 Å beyond the sheet's outer plane of atoms, with 4 Se at 2.22, 2.59 (×2) and 3.04 Å and 3 Pt at 2.54 (×2) and 3.30 Å. The sheet bends by 0.1 Å across the cell.", "In HSE06 the level to the charge -2 lies well inside the conduction band, and isn't listed.", "In HSE06 the charge -1 is stable over less than 0.15 eV, which is within the method's error."], "host_values": {"lattice_constants_Å": {"HSE06": [3.692], "r²SCAN+rVV10": [3.684], "rev-vdW-DF2": [3.719]}, "bonds_in_HSE06_Å": {"Pt–Se": [2.5]}, "band_gap_eV": {"HSE06": 1.98, "screened hybrid": 2.47, "r²SCAN+rVV10": 1.57, "rev-vdW-DF2": 1.3, "r²SCAN+rVV10 with spin–orbit coupling": 1.4, "G₀W₀ from r²SCAN, on HSE06's structure": 2.35}, "valence_band_from_the_vacuum_eV": {"HSE06": -6.13, "screened hybrid": -6.44, "r²SCAN+rVV10": -5.95, "rev-vdW-DF2": -5.86, "r²SCAN+rVV10 with spin–orbit coupling": -5.75}, "static_screening_length_in_r²SCAN+rVV10_Å": 45.9, "formation_energy_eV_per_formula_unit": {"HSE06": -1.55, "r²SCAN+rVV10": -1.06, "rev-vdW-DF2": -0.88}}, "formation_energy_when_neutral_eV": {"caution": "Some of these results are doubtful; see the notes after them.", "from hcp Ru": {"HSE06": 3.0, "r²SCAN+rVV10": 3.29, "rev-vdW-DF2": 3.4}, "notes_on_the_results": {"caution": ["In HSE06 the neutral adatom has moved one of the sheet's atoms 1.2 Å off its site, so this isn't a plain adatom's value. At the charge 0 the same atoms were 0.7 eV lower as another defect, in HSE06, which isn't counted."]}}, "energy_released_as_the_free_neutral_atom_joins_the_sheet_eV": {"HSE06": 2.28, "r²SCAN+rVV10": 3.38, "rev-vdW-DF2": 3.76}, "charge_with_the_Fermi_level_at_mid_gap": {"HSE06": "+1 or 0", "screened hybrid": "0", "r²SCAN+rVV10": "0", "rev-vdW-DF2": "0"}, "charges_stable_within_the_gap": {"HSE06": [1, 0, -1], "screened hybrid": [1, 0, -1]}, "charge_transition_levels": [{"transition": "(+2/+1)", "caution": "Some of these results are doubtful; see the notes after them.", "from_the_vacuum_eV": {"HSE06": -6.81, "screened hybrid": -6.6, "r²SCAN+rVV10": -6.48, "rev-vdW-DF2": -6.29, "r²SCAN+rVV10 with spin–orbit coupling": -6.51}, "above_the_valence_band_eV": {"HSE06": -0.67, "screened hybrid": -0.16, "r²SCAN+rVV10": -0.53, "rev-vdW-DF2": -0.43, "r²SCAN+rVV10 with spin–orbit coupling": -0.76}, "below_the_conduction_band_eV": {"HSE06": 2.65, "screened hybrid": 2.63, "r²SCAN+rVV10": 2.1, "rev-vdW-DF2": 1.73, "r²SCAN+rVV10 with spin–orbit coupling": 2.15}, "notes_on_the_results": {"caution": ["At the charge +1, r²SCAN+rVV10 has another shape or spin than HSE06, and rev-vdW-DF2 starts from that. At the charge +2 the same atoms were 0.5 eV lower as another defect, in r²SCAN+rVV10's rough search, which isn't counted."]}}, {"transition": "(+1/0)", "caution": "Some of these results are doubtful; see the notes after them.", "from_the_vacuum_eV": {"HSE06": -5.24, "screened hybrid": -5.57, "r²SCAN+rVV10": -5.61, "rev-vdW-DF2": -5.49, "r²SCAN+rVV10 with spin–orbit coupling": -5.6}, "above_the_valence_band_eV": {"HSE06": 0.89, "screened hybrid": 0.87, "r²SCAN+rVV10": 0.34, "rev-vdW-DF2": 0.37, "r²SCAN+rVV10 with spin–orbit coupling": 0.15}, "below_the_conduction_band_eV": {"HSE06": 1.09, "screened hybrid": 1.6, "r²SCAN+rVV10": 1.24, "rev-vdW-DF2": 0.93, "r²SCAN+rVV10 with spin–orbit coupling": 1.24}, "notes_on_the_results": {"caution": ["In HSE06 the neutral adatom has moved one of the sheet's atoms 1.2 Å off its site, so this level may join two forms. At the charge +1, r²SCAN+rVV10 has another shape or spin than HSE06, and rev-vdW-DF2 starts from that. At the charge 0 the same atoms were 0.7 eV lower as another defect, in HSE06, which isn't counted."]}}, {"transition": "(0/-1)", "caution": "Some of these results are doubtful; see the notes after them.", "from_the_vacuum_eV": {"HSE06": -4.26, "screened hybrid": -4.29, "r²SCAN+rVV10": -4.37, "rev-vdW-DF2": -4.67, "r²SCAN+rVV10 with spin–orbit coupling": -4.36}, "above_the_valence_band_eV": {"HSE06": 1.87, "screened hybrid": 2.15, "r²SCAN+rVV10": 1.58, "rev-vdW-DF2": 1.2, "r²SCAN+rVV10 with spin–orbit coupling": 1.39}, "below_the_conduction_band_eV": {"HSE06": 0.11, "screened hybrid": 0.33, "r²SCAN+rVV10": -0.01, "rev-vdW-DF2": 0.11, "r²SCAN+rVV10 with spin–orbit coupling": 0.01}, "notes_on_the_results": {"caution": ["In HSE06 the neutral adatom has moved one of the sheet's atoms 1.2 Å off its site, so this isn't a plain adatom's value. At the charge 0 the same atoms were 0.7 eV lower as another defect, in HSE06, which isn't counted."]}}], "agreement_of_the_methods": "HSE06, r²SCAN+rVV10 and rev-vdW-DF2 agree on the sign of the formation energy from the elements, and span 0.40 eV, or 12% of the largest. HSE06, screened hybrid, r²SCAN+rVV10 and rev-vdW-DF2 agree on its charge at mid-gap, though a level lies close to there. From the vacuum, the 4 functionals' (+2/+1) levels span 0.52 eV, or 26% of HSE06's gap. From the vacuum, the 4 functionals' (+1/0) levels span 0.37 eV, or 19% of HSE06's gap. From the vacuum, the 4 functionals' (0/-1) levels span 0.41 eV, or 21% of HSE06's gap.", "states": [{"charge": 2, "method": "HSE06", "net_spin_μB": 0, "structure": "One Ru lies 1.27 Å from the sheet's middle plane, in line with a site of Se on the sheet's far side along the normal, with 4 Se at 2.33 (×2), 2.36 and 2.46 Å and 3 Pt at 2.63, 2.67 and 2.75 Å. Of the host's atoms, these have drawn apart: Pt–Se from 2.50 to 3.65 Å. The sheet bends by 0.2 Å across the cell.", "Bader_charges_e": ["Ru +0.42"], "one_electron_levels_in_the_gap_eV": {"HSE06": ["0.22: filled, 65% on Se, 24% on Pt, 11% on Ru", "0.99: empty, 57% on Se, 29% on Pt, 14% on Ru", "1.41: empty, 56% on Se, 36% on Pt, 8% on Ru", "1.61: empty, 52% on Se, 27% on Ru, 20% on Pt", "1.78: empty, 58% on Se, 34% on Pt, 8% on Ru", "1.94: empty, 61% on Se, 37% on Pt"], "r²SCAN+rVV10 with spin–orbit coupling": ["0.09 (×2): filled", "0.42 (×2): empty", "0.80 (×2): empty", "0.95 (×2): empty", "1.13 (×2): empty", "1.26 (×2): empty", "1.32 (×2): empty"]}, "charge_correction_eV": 3.0, "nearest_atoms": ["Ru 0.00 0.00 1.44", "Se -0.67 -2.19 1.85", "Se 1.76 1.51 1.66", "Se -0.16 0.23 -0.91", "Se -2.06 1.32 1.68", "Pt 2.03 -0.67 -0.10", "Pt -2.21 -0.93 0.26", "Pt -0.18 2.46 0.23"], "next_states_found": [{"higher_by_eV": {"HSE06": 0.05}, "net_spin_μB": 2, "structure": "One Ru lies 1.34 Å beyond the sheet's outer plane of atoms, in line with a site of Pt along the normal, with 3 Se at 2.38, 2.44 and 2.48 Å and 1 Pt at 2.81 Å."}, {"higher_by_eV": {"HSE06": 0.21}, "net_spin_μB": 2, "structure": "One Ru lies 0.08 Å beyond the sheet's outer plane of atoms, in line with a site of Se on the sheet's far side along the normal, with 4 Se at 2.32, 2.35, 2.41 and 2.51 Å and 3 Pt at 2.64, 2.67 and 2.76 Å. Of the host's atoms, these have drawn apart: Pt–Se from 2.50 to 3.58 Å. The sheet bends by 0.2 Å across the cell."}]}, {"charge": 1, "method": "HSE06", "net_spin_μB": 3, "structure": "One Ru lies 1.42 Å beyond the sheet's outer plane of atoms, in line with a site of Pt along the normal, with 3 Se at 2.51 Å and 1 Pt at 2.85 Å.", "largest_moments_μB": ["Ru 2.44", "Se 0.06", "Se 0.06", "Se 0.06"], "Bader_charges_e": ["Ru +0.49"], "one_electron_levels_in_the_gap_eV": {"HSE06": ["0.08 (×2): up, filled, 75% on Se, 14% on Ru, 11% on Pt", "1.71: up, empty, 53% on Se, 37% on Pt, 10% on Ru", "1.79 (×3): down, empty, 54% on Se, 33% on Pt, 13% on Ru"], "r²SCAN+rVV10 with spin–orbit coupling": ["0.05 (×2): filled", "0.56: empty", "0.80: empty", "0.85: empty", "1.11 (×2): empty", "1.15 (×2): empty", "1.32: empty"]}, "charge_correction_eV": 0.84, "nearest_atoms": ["Ru 0.00 0.00 2.69", "Se 0.00 2.07 1.27", "Se 1.79 -1.04 1.27", "Se -1.80 -1.04 1.27", "Pt 0.00 0.00 -0.17"], "next_states_found": [{"higher_by_eV": {"HSE06": 0.45}, "net_spin_μB": 1, "structure": "One Se lies 0.88 Å outwards and 0.72 Å sideways from a site of Se, with 1 Ru at 2.21 Å and 1 Pt at 2.47 Å. From it, that site's other neighbours are 2 Pt at 3.48 Å. One Ru lies 0.37 Å beyond the sheet's outer plane of atoms, with 4 Se at 2.21, 2.60 (×2) and 3.06 Å and 3 Pt at 2.56 (×2) and 3.35 Å. The sheet bends by 0.1 Å across the cell."}, {"higher_by_eV": {"HSE06": 0.47}, "net_spin_μB": 1, "structure": "One Ru lies 1.29 Å from the sheet's middle plane, in line with a site of Se on the sheet's far side along the normal, with 4 Se at 2.32, 2.34, 2.40 and 2.45 Å and 3 Pt at 2.60, 2.67 and 2.75 Å. Of the host's atoms, these have drawn apart: Pt–Se from 2.50 to 3.64 Å. The sheet bends by 0.2 Å across the cell."}]}, {"charge": 0, "method": "HSE06", "net_spin_μB": 2, "structure": "One Se lies 0.94 Å outwards and 0.81 Å sideways from a site of Se, with 1 Ru at 2.26 Å and 1 Pt at 2.49 Å. From it, that site's other neighbours are 2 Pt at 3.56 Å. One Ru lies 0.36 Å outwards and 1.36 Å sideways from a site of Se, with 4 Se at 2.26, 2.71 (×2) and 3.05 Å and 2 Pt at 2.54 Å. The sheet bends by 0.2 Å across the cell.", "largest_moments_μB": ["Ru 1.73", "Se 0.23", "Se -0.08", "Se -0.08"], "Bader_charges_e": ["Se -0.19", "Ru +0.46"], "one_electron_levels_in_the_gap_eV": {"HSE06": ["0.02: up, filled, 75% on Se, 13% on Pt, 12% on Ru", "0.25: up, filled, 73% on Se, 17% on Pt, 10% on Ru", "0.52: up, filled, 68% on Se, 21% on Ru, 12% on Pt", "1.82: up, empty, 52% on Se, 36% on Pt, 12% on Ru", "0.20: down, filled, 54% on Se, 29% on Ru, 17% on Pt", "0.31: down, filled, 65% on Se, 17% on Pt, 17% on Ru"], "r²SCAN+rVV10 with spin–orbit coupling": ["0.10: filled", "0.14: filled", "0.30: filled", "0.52: filled", "1.22 (×2): empty", "1.25: empty", "1.36 (×2): empty"]}, "nearest_atoms": ["Se 0.00 -1.00 2.38", "Ru 0.00 1.18 1.77", "Pt 0.00 -2.39 0.31", "Pt 1.91 0.98 0.11", "Pt -1.91 0.98 0.11", "Se 1.87 3.11 1.44", "Se -1.87 3.11 1.44", "Se 0.00 1.96 -1.18", "Se -1.76 -1.21 -1.01", "Se 1.76 -1.21 -1.01", "Se -1.91 -3.50 1.45", "Se 1.91 -3.50 1.45", "Pt 0.00 4.11 0.08", "Se -3.71 -0.14 1.41", "Se 3.71 -0.14 1.41"], "next_states_found": [{"higher_by_eV": {"HSE06": 0.23}, "net_spin_μB": 0, "structure": "One Se lies 0.91 Å outwards and 0.75 Å sideways from a site of Se, with 1 Ru at 2.18 Å and 1 Pt at 2.48 Å. From it, that site's other neighbours are 2 Pt at 3.52 Å. One Ru lies 0.40 Å outwards and 1.37 Å sideways from a site of Se, with 4 Se at 2.18, 2.63 (×2) and 3.13 Å and 2 Pt at 2.57 Å."}, {"higher_by_eV": {"HSE06": 0.37}, "net_spin_μB": 4, "structure": "One Ru lies 1.42 Å beyond the sheet's outer plane of atoms, in line with a site of Pt along the normal, with 3 Se at 2.50 Å and 1 Pt at 2.85 Å."}]}, {"charge": -1, "method": "HSE06", "net_spin_μB": 1, "structure": "One Se lies 0.97 Å outwards and 0.80 Å sideways from a site of Se, with 1 Ru at 2.23 Å and 1 Pt at 2.51 Å. From it, that site's other neighbours are 2 Pt at 3.59 Å. One Ru lies 0.37 Å outwards and 1.33 Å sideways from a site of Se, with 4 Se at 2.23, 2.70 (×2) and 3.08 Å and 2 Pt at 2.56 Å.", "largest_moments_μB": ["Ru 0.76", "Se 0.18"], "Bader_charges_e": ["Se -0.21", "Ru +0.35"], "one_electron_levels_in_the_gap_eV": {"HSE06": ["0.07: up, filled, 69% on Se, 19% on Pt, 12% on Ru", "0.19: up, filled, 64% on Ru, 24% on Se, 12% on Pt", "0.39: up, filled, 60% on Se, 23% on Ru, 17% on Pt", "0.55: up, filled, 54% on Se, 29% on Ru, 16% on Pt", "0.97: up, filled, 59% on Se, 26% on Ru, 14% on Pt", "0.24: down, filled, 63% on Se, 21% on Pt, 16% on Ru", "0.40: down, filled, 62% on Se, 22% on Pt, 17% on Ru", "0.51: down, filled, 65% on Ru, 24% on Se, 11% on Pt", "0.76: down, filled, 47% on Ru, 39% on Se, 14% on Pt"], "r²SCAN+rVV10 with spin–orbit coupling": ["0.05: filled", "0.09: filled", "0.28 (×2): filled", "0.34: filled", "0.47: filled", "0.63: filled", "0.76: filled", "0.86: filled", "1.24: empty"]}, "charge_correction_eV": 0.77, "nearest_atoms": ["Se 0.00 -0.98 2.39", "Ru 0.00 1.16 1.75", "Pt 0.00 -2.40 0.32", "Pt 1.89 0.98 0.04", "Pt -1.89 0.98 0.04", "Se 1.87 3.07 1.37", "Se -1.88 3.07 1.37", "Se -1.74 -1.23 -1.01", "Se 1.74 -1.23 -1.01", "Se 0.00 1.95 -1.23", "Se -1.92 -3.50 1.45", "Se 1.92 -3.50 1.45", "Pt 0.00 4.10 0.05", "Se 3.69 -0.12 1.37", "Se -3.69 -0.12 1.37"], "next_states_found": [{"higher_by_eV": {"HSE06": 0.09}, "net_spin_μB": 3, "structure": "One Se lies 0.93 Å outwards and 0.75 Å sideways from a site of Se, with 1 Ru at 2.27 Å and 1 Pt at 2.49 Å. From it, that site's other neighbours are 2 Pt at 3.53 and 3.61 Å. One Ru lies 0.29 Å beyond the sheet's outer plane of atoms, with 4 Se at 2.27, 2.67 (×2) and 2.95 Å and 3 Pt at 2.55 (×2) and 3.27 Å. The sheet bends by 0.1 Å across the cell."}, {"higher_by_eV": {"HSE06": 0.12}, "net_spin_μB": 3, "structure": "One Ru lies 1.08 Å beyond the sheet's outer plane of atoms, in line with a site of Pt along the normal, with 3 Se at 2.43 and 2.49 (×2) Å and 1 Pt at 2.73 Å. Of the host's atoms, these have drawn apart: Pt–Se from 2.50 to 3.40 Å. The sheet bends by 0.2 Å across the cell."}]}], "lowest_neutral_shapes_of_the_search": [{"method": "r²SCAN+rVV10, roughly, in the small cell", "above_the_lowest_eV": 0.0, "net_spin_μB": 2, "structure": "One Se lies 0.93 Å outwards and 0.76 Å sideways from a site of Se, with 1 Ru at 2.25 Å and 1 Pt at 2.52 Å. From it, that site's other neighbours are 2 Pt at 3.54 and 3.57 Å. One Ru lies 0.32 Å beyond the sheet's outer plane of atoms, with 4 Se at 2.25, 2.65 (×2) and 3.06 Å and 3 Pt at 2.54 (×2) and 3.31 Å."}, {"method": "r²SCAN+rVV10, roughly, in the small cell", "above_the_lowest_eV": 0.33, "net_spin_μB": 2, "structure": "One Ru lies 1.07 Å beyond the sheet's outer plane of atoms, in line with a site of Pt along the normal, with 3 Se at 2.33 and 2.47 (×2) Å and 1 Pt at 2.62 Å. Of the host's atoms, these have drawn apart: Pt–Se from 2.51 to 3.28 Å."}, {"method": "r²SCAN+rVV10, roughly, in the small cell", "above_the_lowest_eV": 0.44, "net_spin_μB": 0, "structure": "One Ru lies 0.03 Å beyond the sheet's outer plane of atoms, in line with a site of Se on the sheet's far side along the normal, with 4 Se at 2.30, 2.33, 2.42 and 2.45 Å and 3 Pt at 2.61, 2.69 and 2.76 Å. Of the host's atoms, these have drawn apart: Pt–Se from 2.51 to 3.54 Å. The sheet bends by 0.2 Å across the cell."}, {"method": "r²SCAN+rVV10, roughly, in the small cell", "above_the_lowest_eV": 0.57, "net_spin_μB": 4, "structure": "One Se lies 1.26 Å outwards and 1.00 Å sideways from a site of Se, with 1 Ru at 2.28 Å and 1 Pt at 2.63 Å. From it, that site's other neighbours are 2 Pt at 3.80 and 4.05 Å. One Ru lies 0.30 Å outwards and 1.05 Å sideways from a site of Se, with 3 Se at 2.28, 2.77 and 2.90 Å and 2 Pt at 2.54 Å."}], "the_same_neutral_atoms_as_another_defect": {"lower_by_eV": {"HSE06": 0.68, "r²SCAN+rVV10": 0.91}, "method": "HSE06", "net_spin_μB": 2, "structure": "One Se lies 2.03 Å outwards from a site of Se, with 1 Ru at 2.18 Å. From it, that site's other neighbours are 3 Pt at 3.99 Å. One Ru lies 0.16 Å inwards from a site of Se, with 1 Se at 2.18 Å and 3 Pt at 2.48 Å."}, "run_times": ["r²SCAN+rVV10 single point in our DFT code (36 atoms): 16 s on 4 vCPUs (AMD EPYC).", "r²SCAN+rVV10 rough relaxations of the search, up to eight in turn, in our DFT code, 24 runs (37 atoms): 64 to 2,771 s each on 4 vCPUs (AMD EPYC, AMD EPYC 9755).", "relaxations with a learned potential, and not DFT (37 atoms): 3 s on one shared H100.", "r²SCAN+rVV10 single point in our DFT code, 7 runs (75 to 76 atoms): 33 to 203 s each on 16 vCPUs (AMD EPYC, AMD EPYC 9755, Intel Xeon 6975P-C).", "r²SCAN+rVV10 relaxation in our DFT code, 24 runs (76 atoms): 131 to 416 s each on 16 vCPUs (AMD EPYC 9755, Intel Xeon 6975P-C, Intel Xeon Platinum 8488C).", "HSE06 single point in our DFT code (75 atoms): 15 s on one H200.", "HSE06 relaxation in our DFT code, 20 runs (76 atoms): 13 to 41 s each on one H100.", "r²SCAN+rVV10 search for a lower electronic state in our DFT code, 8 runs (76 atoms): 235 to 1,922 s each on 16 vCPUs (AMD EPYC 9755, Intel Xeon 6975P-C).", "HSE06 search for a lower electronic state in our DFT code, 8 runs (76 atoms): 27 to 136 s each on one H100.", "screened hybrid single point in our DFT code (75 atoms): 23 s on one H200.", "screened hybrid single point with a search for a lower electronic state in our DFT code, 5 runs (76 atoms): 44 to 105 s each on one H100.", "rev-vdW-DF2 single point in our DFT code (75 atoms): 21 s on 16 vCPUs (AMD EPYC).", "rev-vdW-DF2 relaxation with a search for a lower electronic state in our DFT code, 5 runs (76 atoms): 95 to 226 s each on 16 vCPUs (AMD EPYC 9755).", "r²SCAN+rVV10 spin–orbit single point in our DFT code (75 atoms): 12 s on one H100.", "r²SCAN+rVV10 spin–orbit single point with a search for a lower electronic state in our DFT code, 5 runs (76 atoms): 21 to 42 s each on one H100."]}